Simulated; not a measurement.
{"formula": "Ba8RhAu2Ga", "space_group": "Cmmm", "property": "Mössbauer parameters", "of": {"nucleus": "197Au"}, "method": {"name": "r²SCAN", "program": "dft", "known_error": "Those of linear gold(I) were 11 to 38% too small, and those of square-planar gold(III) up to 1.9 mm/s off, most of all where the measured one is near zero."}, "notes": ["Spin–orbit coupling is left out, which can move the gradients at and beside Au. In our tests it moved some heavy elements' by next to nothing, and Bi's in Bi₂Se₃ by over half.", "The line was fitted to shifts from −1.47 to +2.45 mm/s, so one outside that range may be further off."], "values": {"sites": {"Au": {"isomer_shift_mm_per_s": null, "quadrupole_splitting_mm_per_s": -0.57, "Vzz_1e21_V_per_m2": -5.03, "asymmetry": 0.67, "Vzz_axis": "along b"}}}, "structure": {"cell": {"a": 10.741, "b": 10.954, "c": 9.796}, "sites": [["Ba", "4i", 0, 0.2873, 0], ["Ba", "4j", 0, 0.302, 0.5], ["Ba", "8o", 0.1924, 0, 0.2276], ["Rh", "2a", 0, 0, 0], ["Au", "4l", 0, 0.5, 0.2465], ["Ga", "2d", 0, 0, 0.5]], "relaxed_in": "r²SCAN", "starting_structure": "a calculated one from the Alexandria database"}, "ground_state": {"method": "r²SCAN", "program": "dft", "energy_above_hull_meV_per_atom": 60, "magnetic_order": "none"}, "notes_on_the_results": {"notes": ["The parameters are for atoms at rest. Velocities are for the γ ray of 77.3 keV. The splitting has the sign of eQVzz, for the ground level's tabulated quadrupole moment Q of +547 mb (Stone, IAEA, INDC(NDS)-0833, 2021).", "At Au the isomer shift comes out as +8.63 mm/s.", "By Löwdin's projections in the DFT code, Au's d orbitals hold 9.72 electrons, and dxy + dx²−y² − (dxz + dyz)/2 − dz² is 0.00, with z along the axis of Vzz. These counts move charge from anions to cations, so they compare only between sites with like neighbours, and to about 0.03 electron. A positive imbalance makes Vzz more positive, but uneven p orbitals, which aren't counted, often outweigh it.", "The isomer shift is against a source in Pt, from the density at the nucleus by a straight line that is fitted to the measured shifts of 12 sites. It misses those by nearly a fifth of their range, so the shift isn't given as a value.", "The remaining notes are on the crystal's structure and ground state.", "The crystal's relaxation began in space group P2/m with 12 atoms in the primitive cell, and ended within 0.03 Å of the higher symmetry of space group Cmmm."]}, "run_times": {"this_property": ["r²SCAN single point with electric field gradients (12 atoms, 350 k-points): 3.9 min on 4 vCPUs (Intel Xeon).", "r²SCAN single point with electric field gradients on a coarser k-mesh as a check (12 atoms, 150 k-points): 2.0 min on 4 vCPUs (Intel Xeon).", "r²SCAN single point (12 atoms, 150 k-points): 32 s on 16 vCPUs (AMD EPYC).", "Together these used 32 vCPU-minutes."]}}